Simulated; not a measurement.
{"formula": "InSn2S3", "space_group": "Immm", "property": "Mössbauer parameters", "of": {"nucleus": "119Sn"}, "method": {"name": "r²SCAN", "program": "dft", "known_error": "In our tests its isomer shifts missed 27 measured ones by 0.12 mm/s on average, and its splittings were typically a quarter off, and too large for tin(II)."}, "notes": ["The parameters are for atoms at rest. Velocities are for the γ ray of 23.87 keV. The splitting has the sign of eQVzz, for the excited level's tabulated quadrupole moment Q of −132 mb (Stone, IAEA, INDC(NDS)-0833, 2021).", "The isomer shift is against CaSnO₃ or SnO₂, from the density at the nucleus by a straight line that is fitted to the measured shifts of 27 sites. How well it ranks similar crystals hasn't been tested.", "Spin–orbit coupling is left out, which can move the gradients at and beside In and Sn. In our tests it moved some heavy elements' by next to nothing, and Bi's in Bi₂Se₃ by over half."], "structure": {"cell": {"a": 4.064, "b": 5.731, "c": 12.289}, "sites": [["In", "2a", 0, 0, 0], ["Sn", "4i", 0, 0, 0.3322], ["S", "2d", 0.5, 0, 0.5], ["S", "4j", 0.5, 0, 0.164]], "relaxed_in": "r²SCAN", "starting_structure": "a calculated one from the Alexandria database"}, "values": {"sites": {"Sn": {"isomer_shift_mm_per_s": 3.78, "quadrupole_splitting_mm_per_s": 0.03}}}, "ground_state": {"method": "r²SCAN", "program": "dft", "energy_above_hull_meV_per_atom": 146, "magnetic_order": "none"}, "notes_on_the_results": {"notes": ["At Sn, a coarser mesh of k-points changes the quadrupole splitting by 0.01 mm/s.", "So its gradient, in 10²¹ V/m², isn't given as a value: Vzz = −0.40 along b (towards a neighbouring S) and η = 0.25.", "By Löwdin's projections, Sn's valence shell holds 1.86 s and 1.64 p electrons, of which the p orbital along the axis of Vzz holds 0.55 electrons, and the two across it 0.55 each on average. These counts move charge from anions to cations, so they compare only between sites with like neighbours, and to about 0.03 electron. In our tests an imbalance of under 0.2 electron followed the gradient poorly. In a few test crystals an s electron was worth about +3.6 mm/s of shift, and a p electron −0.4."]}, "run_times": {"this_property": ["r²SCAN single point with electric field gradients (6 atoms, 3,000 k-points): 12 s on 16 vCPUs (AMD EPYC).", "r²SCAN single point with electric field gradients (6 atoms, 1,296 k-points): 20 s on 4 vCPUs (AMD EPYC).", "r²SCAN single point (6 atoms, 576 k-points): 15 s on 4 vCPUs (AMD EPYC).", "Together these used 5.5 vCPU-minutes."]}}